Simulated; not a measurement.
{"formula": "CsBiGeS4", "space_group": "P2_1/c", "property": "relaxed structure and ground state", "method": {"name": "optB88-vdW", "program": "VASP 6.6.1", "in_general": "The crystal is relaxed with density functional theory in VASP, a plane-wave PAW code, using optB88-vdW, a nonlocal van der Waals functional, with spin. DFT starts from a learned potential's guess (PET-MAD or PET-OMat) where that lies near the starting structure, and from the starting structure too where the guess goes far. A few collinear magnetic orders are tried wherever a moment survives, and the relaxation keeps the starting symmetry unless such an order lowers it. All this is at 0 K, for perfectly ordered crystals, without zero-point energy, spin–orbit coupling or a Hubbard U. VASP gives the energies, forces and stresses, and our own optimiser moves the atoms and the cell, with the stress corrected for the finite cutoff.", "caveats": ["Spin–orbit coupling, which is left out, may narrow this gap. In our tests on 266 insulators with bismuth, pooled over methods from PBE and r²SCAN to hybrids and G₀W₀, it took 0.45 eV off the gap in the median, and up to 1.7."]}, "structure": {"cell": {"a": 6.607, "b": 6.883, "c": 19.059, "beta": 111.97}, "sites": [["Cs", "4e", 0.2089, 0.2552, 0.4664], ["Bi", "4e", 0.3167, 0.7154, 0.2773], ["Ge", "4e", 0.122, 0.2273, 0.662], ["S", "4e", 0.1456, 0.1692, 0.7812], ["S", "4e", 0.2309, 0.76, 0.4116], ["S", "4e", 0.3184, 0.5136, 0.1406], ["S", "4e", 0.2986, 0.0051, 0.149]], "relaxed_in": "optB88-vdW", "starting_structure": "a measured one from the Crystallography Open Database", "before_relaxation": {"space_group": "P2_1/c", "cell": {"a": 6.547, "b": 6.928, "c": 18.888, "beta": 110.17}, "sites": [["Cs", "4e", 0.2272, 0.2452, 0.4649], ["Bi", "4e", 0.3212, 0.6867, 0.2776], ["Ge", "4e", 0.1243, 0.2187, 0.6595], ["S", "4e", 0.1519, 0.1623, 0.779], ["S", "4e", 0.2212, 0.7455, 0.409], ["S", "4e", 0.2991, 0.5276, 0.1351], ["S", "4e", 0.3047, 0.0183, 0.148]]}}, "values": {"volume_Å3_per_atom": 28.7, "density_g_per_cm3": 4.49, "formation_energy_eV_per_atom": -0.741, "band_gap_eV": 1.78, "least_direct_gap_eV": 1.86, "magnetic_order": "none"}, "measured": ["Measured at 153 K: a = 6.547 Å, b = 6.928 Å, c = 18.888 Å and β = 110.17° (Yao et al., Inorganic Chemistry, 2002; COD 4319065). The relaxed volume is 0.1% smaller. In the measured cell, the relaxed fractional coordinates put every atom within 0.21 Å of its measured place."], "notes_on_the_results": {"notes": ["Relaxed CsBiGeS₄: space group P2_1/c, 28 atoms in the primitive cell, 28.70 Å³ per atom, 4.49 g/cm³", "Neighbours: Cs has 9 S (8 at 3.44 to 3.71 and 1 at 4.35 Å) and 2 Ge at 3.98 and 4.22 Å [1 more S at 4.63 Å]. Bi has 7 S at 2.80 to 3.12 Å. Ge has 4 S (2 at 2.23, 1 at 2.24 and 1 at 2.26 Å) [GeS₄ tetrahedron, angles 103 to 117°]. S1 has 1 Ge at 2.26 Å, 2 Bi at 2.89 and 2.94 Å and 1 Cs at 3.44 Å. S2 has 1 Ge at 2.23 Å, 1 Bi at 2.84 Å (Ge–S–Bi 87°) and 4 Cs (3 at 3.56 to 3.65 and 1 at 4.35 Å). S3 and S4 have 1 Ge at 2.23 to 2.24 Å, 2 Bi at 2.80 to 3.12 Å and 2 Cs at 3.63 to 3.71 Å. The shortest Bi–Ge distance is 3.47 Å.", "Formation energy: −0.741 eV per atom, from bcc Cs (space group Im-3m), rhombohedral Bi (space group R-3m), Ge (space group Fd-3m) and orthorhombic S₈ (space group Fddd).", "Magnetism: no moments survive from a start with parallel spins.", "Band gap (optB88-vdW): 1.78 eV, indirect, from Γ to the zone-boundary point k = (0.5, 0, −1). The least direct gap is 1.86 eV, at the zone-boundary point k = (0.5, 0, −1). Spin–orbit coupling, which is left out, may narrow this gap. In our tests on 266 insulators with bismuth, pooled over methods from PBE and r²SCAN to hybrids and G₀W₀, it took 0.45 eV off the gap in the median, and up to 1.7. Here k is in the reciprocal axes of the conventional cell."]}, "run_times": {"this_calculation": ["VASP, optB88-vdW single point, 2 runs (28 atoms): 2.5 min (9 k-points, spin-polarised, light settings) and 6.2 min (32 k-points) on 32 vCPUs (AMD EPYC).", "The learned potential PET-OMat, finite-difference Hessian to precondition DFT's relaxation (28 atoms): 10 s on 4 vCPUs (Intel Xeon).", "VASP, optB88-vdW relaxation (28 atoms, 9 k-points, 4 steps): 6.5 min on 32 vCPUs (AMD EPYC).", "VASP, optB88-vdW single point with band energies (28 atoms, 12 k-points, bands at 88 k-points): 18 min on 32 vCPUs (AMD EPYC).", "Together these used 18 vCPU-hours."]}}